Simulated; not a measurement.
{"formula": "Cu2Au2Si", "space_group": "Fmm2", "property": "band gap", "method": {"name": "HSE06, without phonons or spin–orbit coupling, but for the values that name the coupling", "program": "dft", "known_error": "In our tests HSE06 closed several narrow gaps, of up to 0.3 eV, and an optical one of 0.75 eV. A zero can also be false where the real crystal has a lower symmetry."}, "values": {"band_gap_eV": 0.0, "band_gap_with_spin_orbit_eV": 0.0}, "structure": {"cell": {"a": 7.191, "b": 7.678, "c": 5.58}, "sites": [["Cu", "8d", 0.1959, 0, 0], ["Au", "8c", 0, 0.197, 0.318], ["Si", "4a", 0, 0, 0.6671]], "relaxed_in": "r²SCAN", "starting_structure": "a calculated one from the Alexandria database"}, "ground_state": {"method": "r²SCAN", "program": "dft", "energy_above_hull_meV_per_atom": 58, "band_gap_eV": 0.0, "band_gap_with_spin_orbit_eV": 0.0, "magnetic_order": "none"}, "notes_on_the_results": {"notes": ["When HSE06 is made self-consistent with spin–orbit coupling, there is still no gap."]}, "run_times": {"this_property": ["HSE06 single point with band energies (5 atoms, 6×6×6 k-mesh, bands at 6 k-points): 20 s on 16 vCPUs (AMD EPYC).", "r²SCAN+SOC single point with band energies (5 atoms, 384 k-points, with a search for the band edges over many further k-points): 12 s on 16 vCPUs (AMD EPYC).", "HSE06+SOC single point with band energies (5 atoms, 6×6×6 k-mesh, bands at 3 k-points): 2.5 min on 16 vCPUs (AMD EPYC).", "Together these used 48 vCPU-minutes."]}}